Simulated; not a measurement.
{"formula": "Mn24Al5", "space_group": "I-43m", "property": "Bader charges", "method": {"name": "r²SCAN, with Bader's analysis of the density", "program": "our DFT code", "known_error": "In our tests on over 100 crystals, our DFT code's and VASP's mean charges of an element differed by 0.01 e in the median, and by about 0.3 e at most, in perchlorates, where our DFT code's match a calculation with all the electrons."}, "notes": ["Sites are numbered by element in the order of the structure's list, and are given only where an element's atoms differ by 0.05 e or more.", "A range is over the atoms of one site, which the magnetic order or its distortion makes unlike.", "A Bader charge is not an oxidation state: in a salt it's usually smaller, and in an alloy it also counts how the atoms share the space.", "Our own script averages the atoms' charges, and gives any maximum of the density on a bond between two like atoms of a non-metal or metalloid to those atoms.", "Electrons between the atoms, as in an electride, count as an atom's unless the density has a maximum there.", "The remaining notes are on the crystal's structure and ground state.", "r²SCAN can give a metal moments that are too large, or that the real one lacks, and can choose the wrong order.", "r²SCAN's large moments on Mn made several metals' volumes over 5% too large in our tests."], "caution": "The crystal's structure or ground state is in some doubt; see the notes after the results.", "values": {"mean_charges_e": {"Mn": -0.17, "Al": 0.82}, "charges_of_unlike_sites_e": {"Mn1": {"from": -0.38, "to": -0.29}, "Mn2": {"from": -0.05, "to": 0.04}, "Al1": 0.86, "Al2": 0.81}, "mean_basin_volumes_Å3": {"Mn": 14.0, "Al": 11.4}}, "structure": {"cell": {"a": 9.223}, "sites": [["Mn", "24g", 0.0884, 0.0884, 0.2787], ["Mn", "24g", 0.1435, 0.1435, 0.5321], ["Al", "2a", 0, 0, 0], ["Al", "8c", 0.3172, 0.3172, 0.3172]], "relaxed_in": "r²SCAN", "starting_structure": "a calculated one from the Alexandria database"}, "ground_state": {"method": "r²SCAN", "program": "our DFT code", "energy_above_hull_meV_per_atom": 74, "magnetic_order": "antiferromagnetic"}, "notes_on_the_results": {"notes": ["The remaining notes are on the crystal's structure and ground state.", "A non-collinear magnetic order, of which none was calculated, is likely to be lower.", "In its magnetic order, a distortion strains the crystal by up to 1.0% and shifts atoms by up to 0.08 Å, which is averaged out in the structure that is given."]}, "run_times": {"this_property": ["Our DFT code, r²SCAN single point with Bader charges (58 atoms, 128 k-points, spin-polarised): 39 min on 16 vCPUs (AMD EPYC)."]}}